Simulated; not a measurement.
{"formula": "Y8PdGe3Te4", "space_group": "R-3m", "property": "Bader charges", "method": {"name": "r²SCAN+rVV10, with Bader's analysis of the density", "program": "our DFT code", "known_error": "In our tests on over 100 crystals, our DFT code's and VASP's mean charges of an element differed by 0.01 e in the median, and by about 0.3 e at most, in perchlorates, where our DFT code's match a calculation with all the electrons."}, "notes": ["A Bader charge is not an oxidation state: in a salt it's usually smaller, and in an alloy it also counts how the atoms share the space.", "Our own script averages the atoms' charges, and gives any maximum of the density on a bond between two like atoms of a non-metal or metalloid to those atoms.", "Electrons between the atoms, as in an electride, count as an atom's unless the density has a maximum there.", "The values leave out spin–orbit coupling."], "values": {"mean_charges_e": {"Y": 1.73, "Pd": -1.83, "Ge": -2.11, "Te": -1.41}, "mean_basin_volumes_Å3": {"Y": 16.6, "Pd": 34.0, "Ge": 35.5, "Te": 40.5}}, "structure": {"cell": {"a": 8.425, "c": 21.236}, "sites": [["Y", "6c", 0, 0, 0.26], ["Y", "18h", 0.1657, 0.8343, 0.5934], ["Pd", "3a", 0, 0, 0], ["Ge", "9e", 0.5, 0, 0], ["Te", "3b", 0, 0, 0.5], ["Te", "9d", 0.5, 0, 0.5]], "relaxed_in": "r²SCAN+rVV10", "starting_structure": "a calculated one from the Alexandria database"}, "ground_state": {"method": "r²SCAN+rVV10", "program": "our DFT code", "energy_above_hull_meV_per_atom": 57, "magnetic_order": "none"}, "run_times": {"this_property": ["Our DFT code, r²SCAN+rVV10 single point with Bader charges (16 atoms, 8×8×8 k-mesh): 50 s on 16 vCPUs (Intel Xeon)."]}}